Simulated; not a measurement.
{"formula": "Bi2Ta6O19", "space_group": "P6_3/mcm", "property": "Bader charges", "method": {"name": "r²SCAN, with Bader's analysis of the density", "program": "our DFT code", "known_error": "In our tests on over 100 crystals, our DFT code's and VASP's mean charges of an element differed by 0.01 e in the median, and by about 0.3 e at most, in perchlorates, where our DFT code's match a calculation with all the electrons."}, "notes": ["Sites are numbered by element in the order of the structure's list, and are given only where an element's atoms differ by 0.05 e or more.", "A Bader charge is not an oxidation state: in a salt it's usually smaller, and in an alloy it also counts how the atoms share the space.", "Our own script averages the atoms' charges, and gives any maximum of the density on a bond between two like atoms of a non-metal or metalloid to those atoms.", "Electrons between the atoms, as in an electride, count as an atom's unless the density has a maximum there.", "The values leave out spin–orbit coupling."], "caution": "The crystal's structure or ground state is in some doubt; see the notes after the results.", "values": {"mean_charges_e": {"Bi": 2.28, "Ta": 3.08, "O": -1.21}, "charges_of_unlike_sites_e": {"O1": -1.18, "O2": -1.27, "O3": -1.23, "O4": -1.17}, "mean_basin_volumes_Å3": {"Bi": 15.7, "Ta": 8.9, "O": 13.5}}, "structure": {"cell": {"a": 6.274, "c": 20.36}, "sites": [["Bi", "4d", "1/3", "2/3", 0], ["Ta", "12k", 0.3558, 0, 0.1574], ["O", "6g", 0.4011, 0, 0.25], ["O", "8h", "1/3", "2/3", 0.1497], ["O", "12k", 0.2422, 0, 0.6554], ["O", "12k", 0.4015, 0, 0.0581]], "relaxed_in": "r²SCAN", "starting_structure": "a calculated one from the Materials Project"}, "ground_state": {"method": "r²SCAN", "program": "our DFT code", "energy_above_hull_meV_per_atom": 37, "magnetic_order": "none"}, "notes_on_the_results": {"notes": ["The remaining notes are on the crystal's structure and ground state.", "The ground state's bands, in r²SCAN, touch or overlap only slightly, and that functional can close a real gap."]}, "run_times": {"this_property": ["Our DFT code, r²SCAN single point with Bader charges (54 atoms, 192 k-points): 46 s on 16 vCPUs (AMD EPYC)."]}}